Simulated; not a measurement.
{"property": "capture of carriers at a defect's level", "host": "wurtzite AlN", "formula": "AlN", "space_group": "P6_3mc", "defect": "Ga on a site of Al next to Ge on a site of Al", "symbol": "Ga_Al–Ge_Al", "level": "(+1/0)", "series": ["Capture at the levels of Ga_Al–Ge_Al in wurtzite AlN", "Capture at the (+1/0) level of Ga_Al in wurtzite AlN, alone and with a neighbouring defect", "Capture at the (+1/0) level of Ge_Al in wurtzite AlN, alone and with a neighbouring defect"], "method": "Every value is calculated by DFT, and not measured, in our plane-wave PAW DFT code. Each is under its method's name: the screened hybrid HSE06; DD-r²SCAN, which is r²SCAN with a share of 1/ε∞ = 0.236 of unscreened exact exchange; the middle-range hybrid HISS; or plain r²SCAN, whose gap is too narrow. The cell has 160 sites, on r²SCAN's lattice, with one mean-value k-point and smooth cutoffs centred on 480 eV (HSE06 and HISS) and 510 eV (DD-r²SCAN and r²SCAN). Each charge's start came from a search of many sites, shapes and spins in r²SCAN and HSE06, on an earlier build. HSE06 relaxed those starts. To find two states that a downhill path joins, one charge's structure is then given the other charge and relaxed. Each method relaxed both states at those spins, and followed each along the line through the minima, with closed shells kept unpolarised. Lower electronic states were searched for at both minima's structures, and not at the other points. The points take a looser SCF tolerance than the default, which moved a test's energy by under 0.2 meV. Where the carrier leaves its orbital on the defect, the difference of the two curves is extended as a straight line. Levels have Kumagai and Oba's correction (Phys. Rev. B 89, 195205), and count from that method's own band edges. The ions beyond the cell are added, as a second vibration that a point charge displaces, to the relaxation energies, Huang–Rhys factors, light, barriers and cross-sections. Cross-sections follow Alkauskas, Yan and Van de Walle (Phys. Rev. B 90, 075202), on each method's anharmonic curves. All take HSE06's electron–phonon coupling with the bands within 26 meV of the edge, uncorrected for the cell's charge, and a point charge's Sommerfeld factor at HSE06's harmonic mean mass. That analysis is by our own code. There is no spin–orbit coupling, dispersion term, vibrational entropy or narrowing of the gap by vibrations.", "lab_check": {"result": "This kind missed most of the marks that were set before it was compared with measurements. Only its levels passed. The figures are HSE06's, mostly for Si, Ge and GaN, and no gate oxide or silicon nitride was checked.", "levels": "Passed in HSE06 and DD-r²SCAN, and missed in the other two. 55 of 57 were found, and missed by 0.13 eV on average (10% of the gap), and by up to 0.67. DD-r²SCAN's missed by 0.13, HISS's by 0.18 and r²SCAN's by 0.28. Differences within a host missed by 0.14 eV, which is 90% of their mean size, though those over 0.2 eV had the right sign in 93% of pairs. The only three in oxides (Ga₂O₃ and ZnO) were all about 0.4 eV too shallow (34 to 71% of their depth). HSE06's gaps of GaN and AlN are 8% too narrow, and the other hybrids' 5 to 16% too wide. Oxides' gaps may be further off.", "relaxation_energies": "Missed. 20 were too large by 0.17 eV on average (53% of the measured mean), as an offset and not a factor, and the other hybrids' were larger still. In GaN about 0.07 eV of that comes from how the measured ones are defined. Changes within a host were good to 28%, and those over 0.1 eV had the right sign in 96% of pairs. Ten phonon energies were 37% too low, largely as they leave out the ions beyond the cell.", "light": "Missed. All 16 energies were too low, by 0.45 eV on average (17%; DD-r²SCAN's missed by 12% and HISS's by 11%) and by up to 1.3 in ZnO, though changes over 0.2 eV within a host all had the right sign. Ten widths in GaN were within 11% on average, but their order was unreliable.", "cross_sections": "Missed badly. 30 of 44 got a value. The 16 that release under three times their relaxation energy were off by a median factor of 10, and by up to 10⁵. The other 14 were off by a median factor of about 6,000, and by up to 10¹⁰ or more, nearly all too low, as were all 7 at attractive centres.", "barriers": "Missed. The cross-sections' own had a value for only 11, which missed by 0.02 eV on average, or as much as their size. Of the 16 classical barriers on the curves, 8 were under 0.1 eV, and the rest were 0.12 to 2.3 eV. So a high barrier or a small cross-section here doesn't show that the real capture is slow."}, "known_error": "A random sample, of 69 levels of 25 defects, was repeated in HSE06 in a cell about twice as large, at one k-point. In gaps over 2 eV the levels moved by 0.3% of the gap on average, the relaxation energies by 1.5% of their mean and the barriers by 5% of theirs. In narrower gaps those were 1.3%, 7% and 27%, the last mostly in a few cases. Cross-sections typically moved under twofold, but at worst by over 10⁵ (in Ge). By the later, fuller set of those repeats, about one in nine distances between the minima, and one in seven Huang–Rhys factors, moved by 10% or more. Searching 26 crossings in all coordinates changed their barriers by about 20% of their mean, and lowered 5 by over 0.1 eV. In a small cell, VASP's HSE06 repeated 172 sums of the two relaxation energies to 0.3% of their mean in the wider gaps, and to 0.5% in the narrower. In one more it ended in another electronic state, and was 55% higher. A barrier that rests on an extended curve is rough. Searching 61 defects again, with three times the random moves, found a lower state at 7 of their 183 stable charges (4%).", "definitions": "Q is the mass-weighted distance along the straight line from the higher charge's minimum (x = 0) to the lower's (x = 1). A charge's relaxation energy is its energy at the other's structure above its own minimum. Its phonon energy is from the cell's curvature along Q about that minimum, and its Huang–Rhys factor counts the phonons in its relaxation. A barrier on the curves is the least classical energy at which the two states meet, with the carrier at its band's edge. Tunnelling or a crossing off the line can make a real activation energy far lower, and a repulsive centre's field adds to it. Marcus's is (released − λ)²/4λ, for the mean relaxation energy λ, where the two are within twofold. A capture is inverted if it releases more than the final charge's relaxation energy. Light's energies are vertical ones, between the level and that band's edge. They're given where they lie in the gap and both charges keep the carrier on the defect, and don't show that it glows. A width is at half height, for a Gaussian. It takes one vibration along the line for all those in the cell, and so is narrower than they would give wherever soft and stiff ones both take part. A cross-section is for direct capture by many phonons alone, into one final structure, and is the coefficient over √(3kT/m), with the density-of-states mass. It leaves out capture through excited or hydrogen-like states, other vibrations, Auger capture and light, so a real one can be far larger. The carrier is taken to be in its band, though many oxides trap holes by themselves. A host's atom between the sites, with an empty site beside it, has sometimes just swung aside by about 1 Å, with its bonds whole. A small v is a vacancy.", "notes_with_values_in_HSE06_unless_they_name_another_method": ["Some of these results are doubtful; see the notes after them."], "band_gap_eV": {"HSE06": 5.59, "DD-r²SCAN": 6.65, "HISS": 6.62, "r²SCAN": 4.91}, "level_above_valence_band_eV": {"HSE06": 5.21, "DD-r²SCAN": 5.76, "HISS": 5.9, "r²SCAN": 4.53}, "distance_between_the_minima_u½Å": {"HSE06": 2.4, "DD-r²SCAN": 2.49, "HISS": 2.47, "r²SCAN": 2.37}, "longest_move_of_an_atom_Å": {"HSE06": 0.21, "DD-r²SCAN": 0.22, "HISS": 0.22, "r²SCAN": 0.2}, "part_of_each_relaxation_energy_from_ions_beyond_the_cell_eV": 0.2, "states": [{"charge": 1, "net_spin_μB": 0, "structure_in_HSE06": "One Ga lies on a 4-fold site of Al, with 4 N at 1.92 to 1.99 Å. One Ge lies on a 4-fold site of Al, with 4 N at 1.86 to 1.87 Å. Those two atoms are 3.12 Å apart.", "relaxation_energy_eV": {"HSE06": 1.54, "DD-r²SCAN": 1.67, "HISS": 1.71, "r²SCAN": 1.52}, "phonon_energy_meV": {"HSE06": 45, "DD-r²SCAN": 46, "HISS": 46, "r²SCAN": 46}, "Huang_Rhys_factor": {"HSE06": 31.0, "DD-r²SCAN": 34.0, "HISS": 34.0, "r²SCAN": 30.0}}, {"charge": 0, "net_spin_μB": 1, "structure_in_HSE06": "One Ga lies on a 4-fold site of Al, with 4 N at 1.93 to 1.98 Å. One Ge lies on a 4-fold site of Al, with 4 N at 1.97 to 1.98 Å. Those two atoms are 3.22 Å apart.", "relaxation_is_a_rough_one_from_an_extended_curve_in": "HSE06, DD-r²SCAN, HISS and r²SCAN", "relaxation_energy_eV": {"HSE06": 1.23, "DD-r²SCAN": 1.48, "HISS": 1.51, "r²SCAN": 1.2}, "phonon_energy_meV": {"HSE06": 41, "DD-r²SCAN": 44, "HISS": 45, "r²SCAN": 41}, "Huang_Rhys_factor": {"HSE06": 27.0, "DD-r²SCAN": 31.0, "HISS": 31.0, "r²SCAN": 26.0}}], "electron_capture": {"reaction": "Ga_Al–Ge_Al(+1) + e⁻ → Ga_Al–Ge_Al(0)", "centre": "attractive", "energy_released_eV": {"HSE06": 0.38, "DD-r²SCAN": 0.89, "HISS": 0.72, "r²SCAN": 0.37}, "barrier_rests_on_an_extended_curve_in": "HSE06, DD-r²SCAN, HISS and r²SCAN", "barrier_on_the_curves_eV": {"DD-r²SCAN": 0.06}, "Marcus's_barrier_eV": {"HSE06": 0.18, "DD-r²SCAN": 0.07, "HISS": 0.12, "r²SCAN": 0.18}, "absorbed_light_that_frees_the_carrier_eV": {"HSE06": 1.92, "DD-r²SCAN": 2.56, "HISS": 2.43, "r²SCAN": 1.89}, "doubts_on_the_cross_section": "A value over 1.4e-13 cm² passes what s-wave scattering allows at 300 K, so it only shows that the capture is very fast.", "direct_multiphonon_cross_section_at_300_K_cm²": {"HSE06": 1.1e-14, "DD-r²SCAN": 4.2e-13, "HISS": 7.2e-14, "r²SCAN": 1.1e-14}, "its_range_among_the_hybrids_in_decades": 1.6, "in_HSE06": {"coupling_eV_per_u½Å": 0.24, "coupling_taken_at": "Ga_Al–Ge_Al(0)", "Sommerfeld_factor_at_300_K": 11.0, "coefficient_at_300_K_cm³_per_s": 2.4e-07, "cross_section_cm²": {"150 K": 2.9e-15, "450 K": 2.6e-14}, "its_activation_energy_near_300_K_eV": 0.06}}, "hole_capture": {"reaction": "Ga_Al–Ge_Al(0) + h⁺ → Ga_Al–Ge_Al(+1)", "centre": "neutral", "energy_released_eV": {"HSE06": 5.21, "DD-r²SCAN": 5.76, "HISS": 5.9, "r²SCAN": 4.53}, "barrier_on_the_curves_eV": {"HSE06": "over 2.5", "DD-r²SCAN": "over 2.5", "HISS": "over 2.5"}, "Marcus's_barrier_eV": {"HSE06": "over 2.5", "DD-r²SCAN": "over 2.5", "HISS": "over 2.5", "r²SCAN": 1.86}, "emitted_light_eV": {"HSE06": 3.67, "DD-r²SCAN": 4.09, "HISS": 4.19, "r²SCAN": 3.02}, "its_width_at_0_K_eV": {"HSE06": 0.67, "DD-r²SCAN": 0.69, "HISS": 0.7, "r²SCAN": 0.66}, "doubts_on_the_cross_section": "In HSE06 the capture releases over three times its relaxation energy, where one vibration gives far too little, and other routes usually take over.", "direct_multiphonon_cross_section_at_300_K_cm²": {"HSE06": "under 1e-24", "DD-r²SCAN": "under 1e-24", "HISS": "under 1e-24", "r²SCAN": "under 1e-24"}, "in_HSE06": {"coupling_eV_per_u½Å": 0.014, "coupling_taken_at": "Ga_Al–Ge_Al(0)", "Sommerfeld_factor_at_300_K": 1.0}}, "agreement_between_methods": {"the_level_lies": {"in the gap's upper half": "HSE06, DD-r²SCAN, HISS and r²SCAN"}, "the_lower_barrier_on_the_curves_is": {"the electron's": "HSE06, DD-r²SCAN, HISS and r²SCAN"}, "the_electron's_capture_is": {"not inverted": "HSE06, DD-r²SCAN, HISS and r²SCAN"}, "the_hole's_capture_is": {"inverted": "HSE06, DD-r²SCAN, HISS and r²SCAN"}, "range_of_λ_among_the_hybrids_as_percent_of_its_mean": 15}, "atoms_in_HSE06": {"orbital_that_takes_the_carrier": "By Löwdin's projections at x = 0.5 and one k-point, which can make like atoms differ, it has 26% on Ge1 (mostly s), 11% on N3 (mostly p), 11% on N2 (mostly p) and 10% on N4 (mostly p), and 9% on the half of the atoms that is furthest from the defect.", "bonds_and_near_distances_that_change_most_Å_from_+1_to_0": ["N4–Ge1 1.874 → 1.983", "N1–Ge1 1.862 → 1.970", "N2–Ge1 1.867 → 1.971", "N3–Ge1 1.868 → 1.969", "N2–Al1 1.926 → 1.859", "Al2–N3 1.926 → 1.859"], "columns": "atom | place at x = 0, in Å from the defect's middle | move to x = 1, in Å | moments at x = 0 and 1, in μB | Bader charges likewise", "nearest_atoms": ["Ga1 | 0.00 -0.90 -1.27 | 0.00 0.04 0.05 | 0.00 0.00 | 1.69 1.68", "Ge1 | 0.00 0.90 1.27 | 0.00 0.20 0.06 | 0.00 0.26 | 2.12 1.58", "N1 | 0.00 -0.88 0.72 | 0.00 0.09 0.04 | 0.00 0.00 | -2.04 -2.06", "N2 | -1.53 1.78 0.67 | -0.15 0.01 -0.09 | 0.00 0.14 | -2.21 -2.24", "N3 | 1.53 1.78 0.67 | 0.15 0.01 -0.09 | 0.00 0.14 | -2.21 -2.24", "N4 | 0.00 0.90 3.15 | 0.00 -0.05 0.16 | 0.00 0.12 | -2.22 -2.25", "N5 | 1.59 -1.82 -1.84 | -0.01 0.01 0.01 | 0.00 0.00 | -2.27 -2.28", "N6 | -1.59 -1.82 -1.84 | 0.01 0.01 0.01 | 0.00 0.00 | -2.27 -2.28", "N7 | 0.00 0.94 -1.84 | 0.00 0.02 -0.02 | 0.00 0.00 | -2.28 -2.28", "Al1 | -3.13 0.88 1.26 | -0.03 0.00 -0.01 | 0.00 0.01 | 2.48 2.48", "Al2 | 3.13 0.88 1.26 | 0.03 0.00 -0.01 | 0.00 0.01 | 2.48 2.48"]}, "curves_in_HSE06": {"columns": "x | Q in u½Å | the cell's energy in eV above its own minimum, of Ga_Al–Ge_Al(+1) | of Ga_Al–Ge_Al(0). Brackets mark a point that the curve leaves out, as one charge's electrons are changing their state there or before it, and a dash one that wasn't obtained.", "points": ["-1.34 | -3.21 | 2.599 | (3.279)", "-0.98 | -2.36 | 1.401 | (2.086)", "-0.65 | -1.55 | 0.603 | (1.284)", "-0.32 | -0.76 | 0.144 | (0.802)", "0.00 | 0.00 | 0.000 | (0.581)", "0.25 | 0.60 | 0.088 | (0.461)", "0.50 | 1.20 | 0.346 | 0.255", "0.75 | 1.80 | 0.767 | 0.071", "1.00 | 2.40 | 1.338 | 0.000", "1.36 | 3.26 | 2.393 | 0.159", "1.69 | 4.06 | 3.596 | 0.601", "2.06 | 4.94 | 5.099 | 1.390", "2.46 | 5.89 | 6.919 | 2.582"]}, "host_crystal": {"primitive_cell_Å": ["3.1071 0.0000 0.0000", "-1.5536 2.6908 0.0000", "0.0000 0.0000 4.9789"], "supercell_matrix": [[-4, 0, 0], [1, -2, 2], [2, 5, 0]], "nearest_image_Å": 12.4, "means_over_directions_in_r²SCAN": {"optical_permittivity": 4.24, "static_permittivity": 8.23, "mean_longitudinal_optical_phonon_meV": 113}, "masses_of_one_band_and_valley_in_HSE06": {"electron": {"density_of_states": 0.3, "harmonic_mean": 0.3}, "hole": {"density_of_states": 1.6, "harmonic_mean": 0.64}}}, "notes_on_the_results": {"notes_with_values_in_HSE06_unless_they_name_another_method": ["Ga_Al–Ge_Al(0) is never the lowest charge (a negative U), by at least 0.46 eV: +1 and -1 are equal at 4.76 eV from the valence band's edge."]}, "run_times": ["HSE06 relaxation and search for lower electronic states in our DFT code, 3 runs (160 atoms): 16 to 24 s each on one H100.", "HSE06 in our DFT code: both charges' relaxations, the points of both curves, and the searches for lower electronic states (160 atoms): 129 s on one H100.", "HSE06 relaxation of the perfect supercell, and band edges in the primitive cell, in our DFT code (160 atoms): 16 s on one H200.", "HSE06 electron–phonon couplings with the band edges in our DFT code (160 atoms): 53 s on one H100.", "DD-r²SCAN in our DFT code: both charges' relaxations, the points of both curves, and the searches for lower electronic states (160 atoms): 158 s on one H100.", "DD-r²SCAN relaxation of the perfect supercell, and band edges in the primitive cell, in our DFT code (160 atoms): 17 s on one H200.", "HISS in our DFT code: both charges' relaxations, the points of both curves, and the searches for lower electronic states (160 atoms): 158 s on one H100.", "HISS relaxation of the perfect supercell, and band edges in the primitive cell, in our DFT code (160 atoms): 34 s on one H200.", "r²SCAN in our DFT code: both charges' relaxations, the points of both curves, and the searches for lower electronic states (160 atoms): 412 s on 32 vCPUs (Intel Xeon 6975P-C).", "r²SCAN relaxation of the perfect supercell, and band edges in the primitive cell, in our DFT code (160 atoms): 12 s on one H200."]}